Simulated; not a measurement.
{"formula": "NiSbO4", "space_group": "I4_1md", "property": "band gap", "method": {"name": "HSE06, without phonons or spin–orbit coupling", "program": "dft", "known_error": "In our tests on 44 magnetic insulators of 3d metals, HSE06 missed the measured gap, mostly an edge of absorption, by 0.7 eV on average, and was usually too wide."}, "notes": ["The least direct gap is taken within one spin.", "HSE06's band edges were sought on its k-mesh, at points where the ground state's bands lie at or near their edges, and where its own levels pointed to a narrower gap. So a place that symmetry doesn't fix is usually taken from those bands, and is only rough.", "HSE06 can hold up moments and open a false gap in a compound that is really a metal, as many with one d electron or a mixed valence are.", "HSE06 with spin–orbit coupling isn't set up here for magnets.", "Spin–orbit coupling, which is left out, may change this gap.", "Coordinates of k are in the reciprocal axes of the conventional cell.", "The remaining notes are on the crystal's structure and ground state.", "r²SCAN+U can choose the wrong magnetic order, or give one to a crystal that really has none."], "caution": "The crystal's structure or ground state is in some doubt; see the notes after the results.", "structure": {"cell": {"a": 6.504, "c": 6.024}, "sites": [["Ni", "4a", 0, 0, 0], ["Sb", "4a", 0, 0, 0.4928], ["O", "8b", 0, 0.1923, 0.7471], ["O", "8b", 0, 0.1922, 0.2408]], "relaxed_in": "r²SCAN+U (U = 2.4 eV on Ni)", "starting_structure": "a calculated one, made by putting other elements into a structure from the Materials Project or the Crystallography Open Database and relaxing it with the learned potential PET-OMat"}, "values": {"band_gap_eV": 0.64, "gap_type": "indirect", "valence_top_at": "Γ", "conduction_bottom_at": "near k = (0, 0, 0.44)", "least_direct_gap_eV": 0.88, "least_direct_gap_at": "near k = (0, 0, 0.26)", "band_gap_with_spin_orbit_eV": null, "sizes_of_the_largest_moments_within_atomic_spheres_μB": {"Ni": 1.19, "O": 0.12}}, "ground_state": {"method": "r²SCAN+U", "program": "dft", "energy_above_hull_meV_per_atom": 67, "band_gap_eV": 0.0, "band_gap_with_spin_orbit_eV": 0.0, "magnetic_order": "ferromagnetic"}, "notes_on_the_results": {"notes": ["Both edges belong to the majority spin.", "The structure was relaxed as a metal's, since r²SCAN+U leaves it no gap.", "The remaining notes are on the crystal's structure and ground state.", "The crystal comes out as a metal with its U, which suits insulators: a U favours moments, and an order of charges or orbitals that would open a gap can be missed."]}, "run_times": {"this_property": ["HSE06 single point with band energies, 4 runs (12 atoms, 5×5×5 k-mesh, spin-polarised): from 55 s (bands at 8 k-points) to 76 s (bands at 9 k-points) on 16 vCPUs (AMD EPYC), summing to 4.3 min.", "PBEsol+U single point, 2 runs (12 atoms, 3×3×3 k-mesh, spin-polarised): 5 to 6 s each on 4 vCPUs (AMD EPYC).", "PBEsol+U search for the lowest filling of the orbitals (12 atoms, 3×3×3 k-mesh, spin-polarised, light settings): 6 s on 4 vCPUs (AMD EPYC).", "Together these used 71 vCPU-minutes."]}}